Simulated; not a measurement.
{"formula": "Rb4SrCl6", "space_group": "R-3c", "property": "band gap", "method": {"name": "HSE06, without phonons or spin–orbit coupling, but for the values that name the coupling", "program": "dft"}, "notes": ["Coordinates of k are in the reciprocal axes of the conventional cell."], "values": {"band_gap_eV": 6.4, "gap_type": "direct", "valence_top_at": "Γ", "conduction_bottom_at": "Γ", "least_direct_gap_eV": 6.4, "band_gap_with_spin_orbit_eV": 6.36}, "structure": {"cell": {"a": 12.629, "c": 15.766}, "sites": [["Rb", "6a", 0, 0, 0.25], ["Rb", "18e", 0.374, 0, 0.25], ["Sr", "6b", 0, 0, 0], ["Cl", "36f", 0.0301, 0.1964, 0.3945]], "relaxed_in": "r²SCAN+rVV10", "starting_structure": "a calculated one from the Alexandria database"}, "ground_state": {"method": "r²SCAN+rVV10", "program": "dft", "energy_above_hull_meV_per_atom": 18, "band_gap_eV": 5.61, "magnetic_order": "none"}, "notes_on_the_results": {"notes": ["The valence bands are as high at a point near k = (0.28, 0.28, 0), to within 0.01 eV.", "The gap with spin–orbit coupling is HSE06's, less the 0.04 eV that the coupling takes from the gap in r²SCAN on this structure."], "on_the_method": {"known_error": "In our tests on 19 halides to which it gave over 6 eV, HSE06 was 2 eV narrower than the measured gap on average."}}, "run_times": {"this_property": ["HSE06 single point with band energies (22 atoms, 3×3×3 k-mesh, bands at 4 k-points): 39 s on 32 vCPUs (AMD EPYC).", "r²SCAN single point, 2 runs (22 atoms): 26 s (3×3×3 k-mesh) and 29 s (54 k-points) on 4 vCPUs (Intel Xeon).", "r²SCAN single point with band energies, 2 runs (22 atoms, 3×3×3 k-mesh): 14 s (bands at 14 k-points) and 27 s (bands at 28 k-points) on 16 vCPUs (Intel Xeon).", "r²SCAN+SOC single point with band energies (22 atoms, 3×3×3 k-mesh, with a search for the band edges over many further k-points): 33 s on 16 vCPUs (Intel Xeon).", "Together these used 44 vCPU-minutes.", "Of these, the runs added for a study of the band edges with spin–orbit coupling (methods run: r²SCAN, r²SCAN+SOC) used 23 vCPU-minutes.", "A calculation may also rest on runs that weren't added for it."]}}